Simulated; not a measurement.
{"formula": "TiTa2Ge2", "space_group": "P4/mbm", "property": "plasma frequency and Fermi velocity", "method": {"name": "r²SCAN", "program": "The DFT code and BoltzTraP2 26.3.1", "known_error": "In our tests on 28 metals, its plasma frequencies missed the measured ones by 13% in the median and were mostly too high, most of all in the magnets Fe and FeSn, at 1.7 and 2.6 times the measured."}, "notes": ["BoltzTraP2 interpolated the bands from 324 irreducible k-points. The sums over the Fermi surface are at 300 K, without spin–orbit coupling. The plasma frequency is Drude's, unscreened. All electrons are taken to have one mean free path λ, which isn't calculated. Correlations that make electrons heavier are left out."], "structure": {"cell": {"a": 6.743, "c": 3.568}, "sites": [["Ti", "2a", 0, 0, 0], ["Ta", "4h", 0.1684, 0.6684, 0.5], ["Ge", "4g", 0.3663, 0.8663, 0]], "relaxed_in": "r²SCAN", "starting_structure": "a calculated one from the Alexandria database"}, "values": {"plasma_frequency_eV": 2.44, "rms_fermi_velocity_1e5_m_per_s": 3.78, "resistivity_times_mean_free_path_1e-16_ohm_m2": 33.9, "lowest_plasma_frequency_eV": 2.36, "highest_plasma_frequency_eV": 2.6, "resistivity_times_mean_free_path_along_best_axis_1e-16_ohm_m2": 29.8, "resistivity_times_mean_free_path_along_worst_axis_1e-16_ohm_m2": 36.3}, "ground_state": {"method": "r²SCAN", "program": "dft", "energy_above_hull_meV_per_atom": 65, "magnetic_order": "none"}, "notes_on_the_results": {"notes": ["The plasma frequency is 2.36 eV in the ab plane and 2.60 along c, with a root mean square of 2.44. On their own k-mesh, these sums have 0.26 states per eV and atom at the Fermi level.", "The resistivity times λ is 36.3 × 10⁻¹⁶ Ω m² in the ab plane and 29.8 along c, with a harmonic mean of 33.9."]}, "run_times": {"this_property": ["r²SCAN single point with band energies (10 atoms, 256 k-points, bands at 60 k-points): 13 s on 4 vCPUs (AMD EPYC).", "r²SCAN single point with band energies, 4 runs (10 atoms, 256 k-points): from 8 s (bands at 138 k-points) to 12 s (bands at 320 k-points) on 16 vCPUs, summing to 36 s.", "BoltzTraP2, band interpolation and Boltzmann transport, 3 runs (10 atoms): from 3 s (7 bands, 138 irreducible k-points) to 5 s (8 bands, 324 irreducible k-points) on 4 vCPUs (Intel Xeon), summing to 12 s.", "Together these used 11 vCPU-minutes."]}}